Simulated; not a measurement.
{"material": "ScNi on diamond(001)", "family": "contacts to diamond", "design": {"semiconductor": "diamond", "face": "(001)", "contact": "ScNi", "termination": null}, "name": "ScNi on diamond(001)", "semiconductor": "diamond", "semiconductor_face": "(001)", "contact": "ScNi", "contact_structure": "relaxed from COD 1523178", "contact_space_group": "Pm-3m", "spin": "none, so any magnetic order is left out", "terminating_element": null, "segregated_element": null, "method": "Periodic cells of alternating semiconductor and contact, each with two interfaces and its own orientation of the contact, which takes the strain. The learned potential PET-MAD chose each cell's endings and arrangement. Our DFT code then relaxed all but the semiconductor's middle in r²SCAN (PAW, 480 eV). A barrier joins r²SCAN's Fermi level to the bulk's HSE06 band edges through the electrostatic potential in that middle, with spin–orbit coupling in the valence edge. It and the interface energy are means of the cell's two interfaces. The interface energy is against the bulk semiconductor and the strained contact, whose strain energy is the learned potential's, at the chemical potentials given, which are in the middle of any range that is left free, and against the pure element for any added atoms. That with no reservoir has each cell at the potentials that favour it least, of those that the two crystals allow. A relaxation has settled once its forces are under 0.12 eV/Å and the next step promises under 0.03 eV, or once they are under 0.35 eV/Å and two steps have gained under 0.03 eV.", "check_against_measurements": {"summary": "This method failed its comparison with measurements on such contacts. Against published hole barriers of 38 contacts on bare or terminated diamond, it was 0.62 eV off (root mean square), and 0.31 eV too high on average. The difference between two contacts or terminations was 0.66 eV off, which ties with the 0.67 eV of predicting none. Compounds and interface energies are unchecked. That comparison came before terminated faces were made to keep their order, and a rerun of most of those cases was no better. The calculated gap is 5.30 eV, against a measured 5.47 (as quoted by Baumann and Nemanich, Journal of Applied Physics 83, 2072, 1998). So these values are this method's, and aren't known to be a real contact's.", "properties": {}}, "notes": ["with one cell, the barrier is that of the arrangement found, and another search could give a different one", "every interface is clean and at 0 K; the search lets the outer 3 to 4 Å of each crystal mix, which for a reactive metal can take up most or all of the contact, as that may be only 11 Å thick", "the search is short and can miss the lowest arrangement, and the barriers have no image lowering or band bending", "the k-mesh is shifted to leave out the zone's centre, so states at a band's very edge aren't sampled; a negative barrier means that the Fermi level lies in the band, and its size is rough", "VASP supplied the band edges' small steps from the k-mesh to the true extrema, and the spin–orbit shift"], "electron_barrier_eV": 3.94, "hole_barrier_eV": 1.36, "hse06_band_gap_eV": 5.3, "interface_energy_J_per_m2": 2.67, "interface_energy_with_no_reservoir_J_per_m2": 3.05, "values_are": "means over the cells", "cells_without_a_result": 0, "barrier_standard_error_eV": 0.14, "barrier_standard_error_is": "from the 0.14 eV by which such a contact's cells usually scatter", "chemical_potentials_against_the_elements_eV": {"C": 0.0, "Sc": -0.49, "Ni": -0.49}, "cells": [{"contact_face": "(100)", "contact_strains_percent": [1.2, 1.2], "area_angstrom2": 50.7, "formula": "C176Ni20Sc25", "electron_barrier_eV": 3.94, "hole_barrier_eV": 1.36, "interface_energy_J_per_m2": 2.67, "rough_electron_barriers_at_the_semiconductors_upper_and_lower_faces_from_the_field_in_its_middle_eV": [4.08, 3.8], "k_mesh": [4, 4, 1], "largest_force_eV_per_angstrom": 0.276, "relaxation_settled": true, "thickest_mixed_layer_angstrom": 0.0, "contact_atoms": 45, "contact_atoms_over_3.6_angstrom_from_the_semiconductors": 30, "structure_from_the_learned_potential": {"lattice_angstrom": [[5.035, 5.035, 0.0], [-5.035, 5.035, 0.0], [0.097, 1.884, 34.523]], "species": ["Sc", "Sc", "Sc", "Sc", "Sc", "Ni", "Ni", "Ni", "Ni", "Sc", "Ni", "Sc", "Sc", "Sc", "Sc", "C", "C", "C", "C", "C", "C", "C", "C", "C", "C", "C", "C", "C", "C", "C", "C", "C", "C", "C", "C", "C", "C", "C", "C", "C", "C", "C", "C", "C", "C", "C", "C", "C", "C", "C", "C", "C", "C", "C", "C", "C", "C", "C", "C", "C", "C", "C", "C", "C", "C", "C", "C", "C", "C", "C", "C", "C", "C", "C", "C", "C", "C", "C", "C", "C", "C", "C", "C", "C", "C", "C", "C", "C", "C", "C", "C", "C", "C", "C", "C", "C", "C", "C", "C", "C", "C", "C", "C", "C", "C", "C", "C", "C", "C", "C", "C", "C", "C", "C", "C", "C", "C", "C", "C", "C", "C", "C", "C", "C", "C", "C", "C", "C", "C", "C", "C", "C", "C", "C", "C", "C", "C", "C", "C", "C", "C", "C", "C", "C", "C", "C", "C", "C", "C", "C", "C", "C", "C", "C", "C", "C", "C", "C", "C", "C", "C", "C", "C", "C", "C", "C", "C", "C", "C", "C", "C", "C", "C", "C", "C", "C", "C", "C", "C", "C", "C", "C", "C", "C", "C", "C", "C", "C", "C", "C", "C", "Sc", "Sc", "Sc", "Sc", "Sc", "Ni", "Ni", "Ni", "Ni", "Ni", "Sc", "Sc", "Sc", "Sc", "Sc", "Ni", "Ni", "Ni", "Ni", "Ni", "Sc", "Sc", "Sc", "Sc", "Sc", "Ni", "Ni", "Ni", "Ni", "Ni"], "cartesian_positions_angstrom": [[-0.656, 1.58, -14.7], [1.342, 7.675, -14.671], [0.427, 4.593, -14.42], [-2.593, 5.729, -14.338], [3.372, 3.629, -14.232], [-1.643, 3.513, -13.278], [-4.612, 4.769, -13.193], [2.425, 5.86, -13.152], [-0.442, 6.566, -13.076], [0.497, 2.288, -11.961], [-2.232, 7.657, -11.641], [1.266, 7.901, -11.55], [-1.603, 5.055, -11.115], [4.025, 5.002, -11.001], [1.238, 5.059, -10.949], [-0.015, 3.385, -9.787], [-0.009, 1.7, -9.78], [-2.513, 6.768, -9.777], [2.534, 3.365, -9.769], [2.507, 6.683, -9.75], [0.011, 6.692, -9.745], [-2.526, 3.35, -9.74], [0.008, 8.376, -9.731], [1.258, 1.375, -8.955], [1.254, 3.688, -8.926], [-1.257, 1.367, -8.93], [-1.269, 3.682, -8.929], [-1.252, 6.396, -8.935], [-1.249, 8.708, -8.917], [1.264, 8.702, -8.904], [1.262, 6.378, -8.886], [-3.778, 5.04, -8.112], [-1.267, 5.046, -8.093], [3.791, 5.039, -8.096], [1.257, 5.039, -8.086], [1.26, 2.523, -7.935], [-1.25, 2.521, -7.924], [-1.254, 7.552, -7.922], [1.271, 7.548, -7.899], [-2.525, 5.047, -7.179], [-5.026, 5.041, -7.175], [-0.005, 5.044, -7.171], [2.524, 5.037, -7.176], [0.009, 2.522, -7.085], [2.519, 2.517, -7.085], [2.535, 7.558, -7.061], [0.001, 7.555, -7.067], [0.003, 1.252, -6.232], [-2.511, 3.805, -6.236], [-2.518, 6.283, -6.234], [-0.001, 3.793, -6.238], [2.519, 3.789, -6.238], [2.522, 6.282, -6.226], [0.004, 8.83, -6.231], [0.0, 6.287, -6.223], [-1.259, 3.79, -5.34], [-3.774, 6.284, -5.342], [3.778, 6.278, -5.339], [3.778, 3.789, -5.345], [-3.769, 3.795, -5.344], [1.261, 3.791, -5.338], [1.258, 6.286, -5.335], [-1.259, 6.282, -5.342], [-1.258, 2.515, -4.458], [1.264, 7.561, -4.451], [-1.263, 7.553, -4.457], [1.256, 2.516, -4.453], [3.784, 5.034, -4.448], [-1.262, 5.037, -4.449], [1.252, 5.04, -4.442], [-3.774, 5.038, -4.447], [0.0, 0.0, -3.561], [0.0, 2.518, -3.561], [-2.518, 2.518, -3.561], [-2.518, 5.036, -3.561], [2.518, 2.518, -3.561], [2.518, 5.036, -3.561], [0.0, 5.036, -3.561], [0.0, 7.553, -3.561], [0.0, 1.259, -2.67], [0.0, 3.777, -2.67], [-2.518, 3.777, -2.67], [-2.518, 6.294, -2.67], [2.518, 3.777, -2.67], [2.518, 6.294, -2.67], [0.0, 6.294, -2.67], [0.0, 8.812, -2.67], [-3.777, 3.777, -1.78], [1.259, 1.259, -1.78], [3.777, 6.294, -1.78], [-1.259, 3.777, -1.78], [-1.259, 6.294, -1.78], [3.777, 3.777, -1.78], [1.259, 3.777, -1.78], [1.259, 6.294, -1.78], [-3.777, 5.036, -0.89], [1.259, 2.518, -0.89], [-1.259, 2.518, -0.89], [-1.259, 5.036, -0.89], [-1.259, 7.553, -0.89], [3.777, 5.036, -0.89], [1.259, 5.036, -0.89], [1.259, 7.553, -0.89], [-2.518, 2.518, 0.0], [-2.518, 5.036, 0.0], [0.0, 0.0, 0.0], [0.0, 2.518, 0.0], [0.0, 5.036, 0.0], [0.0, 7.553, 0.0], [2.518, 2.518, 0.0], [2.518, 5.036, 0.0], [-2.518, 3.777, 0.89], [-2.518, 6.294, 0.89], [0.0, 1.259, 0.89], [0.0, 3.777, 0.89], [0.0, 6.294, 0.89], [0.0, 8.812, 0.89], [2.518, 3.777, 0.89], [2.518, 6.294, 0.89], [3.777, 6.294, 1.78], [-1.259, 3.777, 1.78], [-3.777, 3.777, 1.78], [1.259, 1.259, 1.78], [1.259, 3.777, 1.78], [1.259, 6.294, 1.78], [-1.259, 6.294, 1.78], [3.777, 3.777, 1.78], [-1.259, 2.518, 2.67], [-1.259, 5.036, 2.67], [-3.777, 5.036, 2.67], [1.259, 2.518, 2.67], [1.259, 5.036, 2.67], [1.259, 7.553, 2.67], [-1.259, 7.553, 2.67], [3.777, 5.036, 2.67], [0.0, 0.0, 3.561], [0.0, 2.518, 3.561], [-2.518, 2.518, 3.561], [-2.518, 5.036, 3.561], [2.518, 2.518, 3.561], [2.518, 5.036, 3.561], [0.0, 5.036, 3.561], [0.0, 7.553, 3.561], [-0.003, 6.28, 4.448], [0.005, 3.792, 4.449], [2.522, 6.28, 4.452], [-0.01, 1.243, 4.448], [-0.012, 8.827, 4.451], [-2.527, 6.281, 4.452], [2.518, 3.792, 4.45], [-2.517, 3.79, 4.448], [-3.79, 6.282, 5.338], [-3.782, 3.78, 5.33], [3.771, 3.783, 5.347], [3.779, 6.284, 5.349], [-1.254, 3.785, 5.335], [-1.264, 6.275, 5.335], [1.256, 6.287, 5.333], [1.262, 3.79, 5.34], [-1.261, 2.522, 6.191], [-1.272, 7.543, 6.186], [1.253, 2.519, 6.18], [1.246, 7.551, 6.184], [3.773, 5.032, 6.29], [-1.266, 5.028, 6.281], [1.245, 5.043, 6.279], [-3.773, 5.029, 6.276], [-2.526, 2.518, 7.022], [2.507, 2.516, 7.025], [0.004, 2.514, 7.034], [-0.016, 7.55, 7.032], [2.508, 5.027, 7.197], [-2.523, 5.031, 7.201], [-0.009, 5.035, 7.218], [0.008, 0.005, 7.212], [2.516, 6.385, 8.016], [2.496, 3.683, 8.025], [-2.521, 6.38, 8.02], [-2.551, 3.677, 8.023], [0.003, 1.358, 8.044], [-0.008, 6.375, 8.038], [-0.013, 3.693, 8.035], [-0.021, 8.714, 8.033], [1.286, 6.678, 8.828], [-1.311, 3.389, 8.823], [-1.281, 8.409, 8.853], [1.266, 1.652, 8.855], [-1.274, 6.719, 8.862], [1.25, 3.338, 8.862], [-1.249, 1.722, 8.862], [1.216, 8.342, 8.867], [3.018, 5.385, 10.426], [-2.999, 4.678, 10.402], [-2.518, 7.549, 10.685], [-0.298, 3.145, 10.704], [0.304, 6.924, 10.723], [2.518, 7.517, 12.297], [1.392, 4.647, 12.397], [-1.408, 5.426, 12.386], [-0.61, 8.717, 12.414], [0.499, 1.309, 12.397], [3.459, 5.541, 13.821], [-3.493, 4.479, 13.734], [2.476, 2.493, 13.816], [-0.487, 3.455, 13.812], [0.445, 6.59, 13.854], [0.487, 1.444, 15.397], [-0.555, 8.581, 15.398], [-1.522, 5.526, 15.371], [2.497, 7.514, 15.412], [1.479, 4.537, 15.385], [3.517, 5.514, 17.004], [2.486, 2.505, 16.948], [-3.539, 4.5, 16.838], [0.472, 6.529, 16.954], [-0.519, 3.51, 16.844], [0.499, 1.506, 18.42], [-0.57, 8.509, 18.48], [-1.541, 5.569, 18.418], [2.485, 7.498, 18.411], [1.525, 4.52, 18.432]]}, "structure_relaxed_in_r2scan": {"lattice_angstrom": [[5.035, 5.035, 0.0], [-5.035, 5.035, 0.0], [0.071, 1.776, 34.361]], "species": ["Sc", "Sc", "Sc", "Sc", "Sc", "Ni", "Ni", "Ni", "Ni", "Sc", "Ni", "Sc", "Sc", "Sc", "Sc", "C", "C", "C", "C", "C", "C", "C", "C", "C", "C", "C", "C", "C", "C", "C", "C", "C", "C", "C", "C", "C", "C", "C", "C", "C", "C", "C", "C", "C", "C", "C", "C", "C", "C", "C", "C", "C", "C", "C", "C", "C", "C", "C", "C", "C", "C", "C", "C", "C", "C", "C", "C", "C", "C", "C", "C", "C", "C", "C", "C", "C", "C", "C", "C", "C", "C", "C", "C", "C", "C", "C", "C", "C", "C", "C", "C", "C", "C", "C", "C", "C", "C", "C", "C", "C", "C", "C", "C", "C", "C", "C", "C", "C", "C", "C", "C", "C", "C", "C", "C", "C", "C", "C", "C", "C", "C", "C", "C", "C", "C", "C", "C", "C", "C", "C", "C", "C", "C", "C", "C", "C", "C", "C", "C", "C", "C", "C", "C", "C", "C", "C", "C", "C", "C", "C", "C", "C", "C", "C", "C", "C", "C", "C", "C", "C", "C", "C", "C", "C", "C", "C", "C", "C", "C", "C", "C", "C", "C", "C", "C", "C", "C", "C", "C", "C", "C", "C", "C", "C", "C", "C", "C", "C", "C", "C", "C", "Sc", "Sc", "Sc", "Sc", "Sc", "Ni", "Ni", "Ni", "Ni", "Ni", "Sc", "Sc", "Sc", "Sc", "Sc", "Ni", "Ni", "Ni", "Ni", "Ni", "Sc", "Sc", "Sc", "Sc", "Sc", "Ni", "Ni", "Ni", "Ni", "Ni"], "cartesian_positions_angstrom": [[-0.636, 1.664, -14.678], [1.377, 7.745, -14.64], [0.443, 4.693, -14.405], [-2.598, 5.794, -14.345], [3.394, 3.716, -14.227], [-1.632, 3.602, -13.274], [-4.546, 4.772, -13.18], [2.463, 5.946, -13.16], [-0.476, 6.664, -13.106], [0.461, 2.271, -11.95], [-2.254, 7.697, -11.642], [1.294, 7.853, -11.536], [-1.666, 5.094, -11.132], [4.059, 4.957, -11.04], [1.242, 5.014, -11.0], [-0.008, 3.379, -9.781], [-0.011, 1.689, -9.78], [-2.524, 6.768, -9.779], [2.537, 3.359, -9.749], [2.502, 6.67, -9.75], [0.012, 6.684, -9.746], [-2.521, 3.361, -9.748], [0.012, 8.368, -9.741], [1.253, 1.364, -8.952], [1.255, 3.694, -8.915], [-1.263, 1.358, -8.924], [-1.263, 3.682, -8.925], [-1.256, 6.39, -8.928], [-1.244, 8.713, -8.904], [1.262, 8.709, -8.907], [1.26, 6.377, -8.877], [-3.776, 5.037, -8.118], [-1.263, 5.037, -8.102], [3.784, 5.036, -8.095], [1.259, 5.034, -8.077], [1.255, 2.518, -7.934], [-1.258, 2.518, -7.927], [-1.256, 7.548, -7.921], [1.266, 7.551, -7.908], [-2.521, 5.037, -7.183], [-5.031, 5.04, -7.18], [-0.003, 5.034, -7.17], [2.523, 5.034, -7.169], [0.0, 2.52, -7.075], [2.517, 2.517, -7.077], [2.525, 7.551, -7.065], [0.003, 7.55, -7.068], [0.0, 1.247, -6.233], [-2.518, 3.791, -6.231], [-2.519, 6.28, -6.235], [-0.002, 3.791, -6.229], [2.518, 3.789, -6.23], [2.52, 6.279, -6.225], [-0.002, 8.826, -6.234], [-0.001, 6.28, -6.226], [-1.26, 3.791, -5.34], [-3.777, 6.28, -5.344], [3.778, 6.277, -5.339], [3.777, 3.788, -5.341], [-3.779, 3.795, -5.345], [1.259, 3.79, -5.34], [1.259, 6.284, -5.336], [-1.26, 6.279, -5.341], [-1.259, 2.517, -4.456], [1.259, 7.559, -4.455], [-1.259, 7.551, -4.455], [1.259, 2.516, -4.456], [3.777, 5.032, -4.445], [-1.26, 5.035, -4.445], [1.259, 5.037, -4.445], [-3.776, 5.036, -4.446], [0.0, 0.0, -3.561], [0.0, 2.518, -3.561], [-2.518, 2.518, -3.561], [-2.518, 5.036, -3.561], [2.518, 2.518, -3.561], [2.518, 5.036, -3.561], [0.0, 5.036, -3.561], [0.0, 7.553, -3.561], [0.0, 1.259, -2.67], [0.0, 3.777, -2.67], [-2.518, 3.777, -2.67], [-2.518, 6.294, -2.67], [2.518, 3.777, -2.67], [2.518, 6.294, -2.67], [0.0, 6.294, -2.67], [0.0, 8.812, -2.67], [-3.777, 3.777, -1.78], [1.259, 1.259, -1.78], [3.777, 6.294, -1.78], [-1.259, 3.777, -1.78], [-1.259, 6.294, -1.78], [3.777, 3.777, -1.78], [1.259, 3.777, -1.78], [1.259, 6.294, -1.78], [-3.777, 5.036, -0.89], [1.259, 2.518, -0.89], [-1.259, 2.518, -0.89], [-1.259, 5.036, -0.89], [-1.259, 7.553, -0.89], [3.777, 5.036, -0.89], [1.259, 5.036, -0.89], [1.259, 7.553, -0.89], [-2.518, 2.518, 0.0], [-2.518, 5.036, 0.0], [0.0, 0.0, 0.0], [0.0, 2.518, 0.0], [0.0, 5.036, 0.0], [0.0, 7.553, 0.0], [2.518, 2.518, 0.0], [2.518, 5.036, 0.0], [-2.518, 3.777, 0.89], [-2.518, 6.294, 0.89], [0.0, 1.259, 0.89], [0.0, 3.777, 0.89], [0.0, 6.294, 0.89], [0.0, 8.812, 0.89], [2.518, 3.777, 0.89], [2.518, 6.294, 0.89], [3.777, 6.294, 1.78], [-1.259, 3.777, 1.78], [-3.777, 3.777, 1.78], [1.259, 1.259, 1.78], [1.259, 3.777, 1.78], [1.259, 6.294, 1.78], [-1.259, 6.294, 1.78], [3.777, 3.777, 1.78], [-1.259, 2.518, 2.67], [-1.259, 5.036, 2.67], [-3.777, 5.036, 2.67], [1.259, 2.518, 2.67], [1.259, 5.036, 2.67], [1.259, 7.553, 2.67], [-1.259, 7.553, 2.67], [3.777, 5.036, 2.67], [0.0, 0.0, 3.561], [0.0, 2.518, 3.561], [-2.518, 2.518, 3.561], [-2.518, 5.036, 3.561], [2.518, 2.518, 3.561], [2.518, 5.036, 3.561], [0.0, 5.036, 3.561], [0.0, 7.553, 3.561], [-0.002, 6.28, 4.45], [0.002, 3.791, 4.45], [2.514, 6.281, 4.452], [0.002, 1.246, 4.45], [0.001, 8.826, 4.45], [-2.52, 6.28, 4.452], [2.521, 3.791, 4.452], [-2.52, 3.79, 4.452], [-3.78, 6.287, 5.343], [-3.782, 3.792, 5.343], [3.782, 3.789, 5.343], [3.78, 6.282, 5.337], [-1.256, 3.788, 5.337], [-1.259, 6.278, 5.341], [1.252, 6.28, 5.342], [1.261, 3.795, 5.34], [-1.252, 2.518, 6.177], [-1.259, 7.55, 6.181], [1.259, 2.525, 6.185], [1.252, 7.552, 6.18], [3.79, 5.036, 6.285], [-1.263, 5.031, 6.284], [1.262, 5.038, 6.29], [-3.784, 5.042, 6.287], [-2.517, 2.516, 7.01], [2.519, 2.519, 7.03], [0.007, 2.521, 7.044], [-0.01, 7.546, 7.044], [2.533, 5.035, 7.197], [-2.527, 5.034, 7.198], [-0.003, 5.035, 7.215], [0.001, -0.002, 7.234], [2.531, 6.392, 8.0], [2.513, 3.686, 8.023], [-2.513, 6.387, 8.02], [-2.532, 3.676, 7.995], [0.009, 1.356, 8.05], [0.004, 6.368, 8.039], [-0.002, 3.702, 8.035], [-0.009, 8.711, 8.051], [1.296, 6.68, 8.823], [-1.296, 3.393, 8.815], [-1.275, 8.414, 8.878], [1.274, 1.66, 8.875], [-1.265, 6.705, 8.881], [1.265, 3.363, 8.879], [-1.243, 1.73, 8.857], [1.245, 8.344, 8.861], [2.844, 5.329, 10.255], [-2.809, 4.775, 10.201], [-2.515, 7.558, 10.68], [-0.33, 2.967, 10.674], [0.351, 7.129, 10.698], [2.542, 7.481, 12.282], [1.373, 4.64, 12.317], [-1.372, 5.412, 12.308], [-0.692, 8.71, 12.396], [0.575, 1.3, 12.366], [3.459, 5.544, 13.701], [-3.485, 4.442, 13.601], [2.48, 2.475, 13.739], [-0.483, 3.452, 13.726], [0.455, 6.571, 13.761], [0.495, 1.413, 15.306], [-0.561, 8.575, 15.292], [-1.517, 5.505, 15.289], [2.505, 7.495, 15.317], [1.48, 4.532, 15.314], [3.511, 5.496, 16.872], [2.482, 2.486, 16.838], [-3.538, 4.478, 16.72], [0.467, 6.527, 16.827], [-0.519, 3.484, 16.734], [0.49, 1.458, 18.303], [-0.578, 8.492, 18.354], [-1.533, 5.551, 18.282], [2.49, 7.468, 18.294], [1.493, 4.511, 18.301]]}}], "notes_on_the_results": {"notes": ["the search could add or remove atoms at the chemical potentials given, as if from a reservoir, and the interface energy includes what that gained; had the two crystals been their only source, with pure elements left over, the same cells would give 3.05 J/m², or less if those elements reacted in turn"]}, "run_times": ["structure search with the learned potential PET-MAD (221 atoms): 2,052 s on 16 vCPUs (AMD EPYC).", "r²SCAN relaxation in our DFT code (221 atoms): 620 s on 16 vCPUs (AMD EPYC).", "r²SCAN single point in our DFT code (221 atoms): 1,126 s on 16 vCPUs (AMD EPYC)."]}